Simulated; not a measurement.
{"formula": "LiCuSnO4", "space_group": "C2/m", "property": "electric field gradients and quadrupole couplings", "method": {"name": "r²SCAN", "program": "dft", "known_error": "In our tests on 74 crystals, none a known magnet or with a U, 83 quadrupole couplings lay typically 10% from the measured ones, but small ones can be far off, and in four salts with nearly degenerate d orbitals Fe's Mössbauer splittings were mostly 1.6 to 3 times too large."}, "notes": ["The gradients are for atoms at rest. Vzz is the tensor's principal value of largest size. A coupling is the size of eQVzz/h, for the isotope's tabulated quadrupole moment Q (Stone, IAEA, INDC(NDS)-0833, 2021). A site's number counts its element's sites in the structure's order.", "Spin–orbit coupling is left out, which can move the gradients at and beside Sn. In our tests it moved some heavy elements' by next to nothing, and Bi's in Bi₂Se₃ by over half.", "The gradients are those of the magnetic state, whose order, uneven filling of the orbitals or slight distortion can give a site a gradient or an asymmetry that the structure's symmetry forbids. Where it makes a site's atoms differ, the largest is given. An NQR line leaves out the hyperfine field of that order, which would split it.", "The remaining notes are on the crystal's structure and ground state.", "r²SCAN can choose the wrong magnetic order, or give one to a crystal that really has none."], "caution": "Some of these results are doubtful; see the notes after them.", "values": {"sites": {"Li": {"Vzz_1e21_V_per_m2": -0.089, "asymmetry": 0.72, "isotope": "7Li", "quadrupole_coupling_size_MHz": 0.086, "highest_NQR_line_MHz": 0.047}, "Cu1": {"Vzz_1e21_V_per_m2": -0.42, "asymmetry": 0.46, "Vzz_axis": "at 40° to its shortest bond (to O)", "isotope": "63Cu", "quadrupole_coupling_size_MHz": 2.24, "highest_NQR_line_MHz": 1.16}, "Cu2": {"Vzz_1e21_V_per_m2": -19.2, "asymmetry": 0.06, "Vzz_axis": "at 90° to its shortest bond (to O)", "isotope": "63Cu", "quadrupole_coupling_size_MHz": 102, "highest_NQR_line_MHz": 51.1}, "Sn": {"Vzz_1e21_V_per_m2": -11.7, "asymmetry": 0.62}, "O1": {"Vzz_1e21_V_per_m2": -4.73, "asymmetry": 0.3, "isotope": "17O", "quadrupole_coupling_size_MHz": 2.93, "highest_NQR_line_MHz": 0.863}, "O2": {"Vzz_1e21_V_per_m2": 6.29, "asymmetry": 0.86, "isotope": "17O", "quadrupole_coupling_size_MHz": 3.89, "highest_NQR_line_MHz": 1.05}, "O3": {"Vzz_1e21_V_per_m2": 5.83, "asymmetry": 0.98, "isotope": "17O", "quadrupole_coupling_size_MHz": 3.61, "highest_NQR_line_MHz": 0.959}}}, "structure": {"cell": {"a": 10.493, "b": 6.161, "c": 5.781, "beta": 122.22}, "sites": [["Li", "4i", 0.3816, 0, 0.6246], ["Cu", "2a", 0, 0, 0], ["Cu", "2c", 0, 0, 0.5], ["Sn", "4e", 0.25, 0.25, 0], ["O", "4i", 0.2283, 0, 0.2216], ["O", "4i", 0.2808, 0, 0.8087], ["O", "8j", 0.0153, 0.208, 0.7458]], "relaxed_in": "r²SCAN", "starting_structure": "a calculated one, made by putting other elements into a structure from the Materials Project or the Crystallography Open Database and relaxing it with the learned potential PET-OMat"}, "ground_state": {"method": "r²SCAN", "program": "dft", "energy_above_hull_meV_per_atom": 61, "magnetic_order": "antiferromagnetic"}, "notes_on_the_results": {"notes": ["By Löwdin's projections, Cu1's d orbitals hold 9.04 electrons, and dxy + dx²−y² − (dxz + dyz)/2 − dz² is +0.05, with z along the axis of Vzz; Cu2's d orbitals hold 9.14 electrons, and dxy + dx²−y² − (dxz + dyz)/2 − dz² is −0.74, with z along the axis of Vzz. These counts move charge from anions to cations, so they compare only between sites with like neighbours, and to about 0.03 electron. A positive imbalance makes Vzz more positive, but uneven p orbitals, which aren't counted, often outweigh it.", "Where the asymmetry is near 1, Vzz's sign and axis say little.", "The remaining notes are on the crystal's structure and ground state.", "Without a U, the gap in r²SCAN of a compound with moments on an open d shell can be several times too narrow."]}, "run_times": {"this_property": ["r²SCAN single point with electric field gradients (28 atoms, 147 k-points, spin-polarised): 30 s on 16 vCPUs (AMD EPYC).", "r²SCAN single point (28 atoms, 147 k-points, spin-polarised): 96 s on 16 vCPUs (Intel Xeon).", "Together these used 34 vCPU-minutes."]}}